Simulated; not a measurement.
{"formula": "Hf3Zn3N", "space_group": "Fd-3m", "property": "lattice thermal conductivity", "of": {"temperature_K": 600}, "method": {"name": "the phonons' Boltzmann equation with three-phonon, four-phonon and isotope scattering but none by electrons, and wave-like tunnelling between branches, on forces from r²SCAN", "program": "The DFT code, phono3py 4.13 and FourPhonon 1.3, with our own scripts for the force constants", "known_error": "In our test on six metals, against the lattice's part in published calculations that have the electrons' scattering, three came within 15% and three were about 2 to 4 times too high, and four carbides and nitrides that we checked for their high values were 4 to 9 times too high."}, "notes": ["The crystal is taken as perfectly ordered, and any mixing of its elements on one kind of site, as in a solid solution, would usually lower the conductivity, and greatly if their masses differ widely.", "The conductivity is a mean over directions, for the perfect lattice as it is at 0 K, whether or not that survives to this temperature.", "The force constants were fitted to the forces in 28 randomly displaced supercells, without the long-range forces of Born charges, which need a gap.", "In r²SCAN the crystal has no gap, or one of under 0.1 eV. Heat that electrons carry, which is most of a good metal's, is left out, and so is their scattering of phonons. In our test, InAs, InSb and black phosphorus, whose calculated gaps are under 0.1 eV, came within 13% of their measured conductivities. Cu, TiC and θ-TaN came within 15% of the lattice's part in published calculations that have that scattering, but W was 4 times as high. Al was about 2 to 3.5 times as high as published even without it. TiN, HfN, TaC and NbC, which were checked for their high values, were 4 to 9 times as high as published lattice parts.", "The strongest bonds set the cubic forces' share, which says little of a loosely held atom.", "The carriers' medians are weighted by the heat that each mode carries, and that of the free path needn't be the product of the other two. These medians follow whichever modes still carry the heat, so more scattering can raise them.", "Branches are counted from the lowest at each wavevector.", "The phonons' mesh has 125 wavevectors, and a listed mode's share of the heat is that of all its equivalent wavevectors together. The modes nearest Γ also stand for the longer waves that the mesh misses, so their shares, and those of the lowest frequencies, depend on the mesh.", "Tunnelling between branches is in the conductivity, and is left out of the shares of the heat and of the medians. Tunnelling isn't calculated again for any figure in grains, with one isotope or without four-phonon scattering.", "The grains' walls are taken to scatter every phonon.", "The heat capacity and the diffusivity too are the vibrations' alone.", "The supercells' electrons are smeared by 0.2 eV, which weakens any anomaly that comes from the Fermi surface.", "Wavevectors q are in the reciprocal axes of the conventional cell.", "The values leave out spin–orbit coupling."], "caution": "Some of these results are doubtful; see the notes after them.", "values": {"conductivity_W_per_m_K": 2.3, "isotopically_pure_conductivity_W_per_m_K": 2.4, "conductivity_in_100_nm_grains_W_per_m_K": 1.9, "lattice_thermal_diffusivity_mm2_per_s": 0.88, "isochoric_heat_capacity_MJ_per_m3_K": 2.66, "heat_carriers": {"median_free_path_nm": 16, "median_speed_km_per_s": 2.4, "median_lifetime_ps": 7.6, "percent_of_heat_capacity_that_carries_half_the_heat": 0.64}, "frequency_below_which_heat_is_carried_cm-1": {"50%": 49, "90%": 139}, "percent_of_heat_by_frequency_cm-1": {"0 to 40": 22, "40 to 60": 37, "60 to 80": 15, "80 to 100": 6, "100 to 120": 3, "120 to 140": 7, "140 to 160": 5, "over 160": 4}, "percent_of_heat_by_branch": {"1": 21, "2": 23, "3": 26, "4": 2, "5": 1, "6": 0, "7 to 84": 26}, "modes_that_carry_the_most_heat": [{"branch": 3, "at": "q = (1/5, 1/5, 1/5)", "equivalent_wavevectors": 8, "frequency_cm-1": 46, "speed_km_per_s": 4.4, "lifetime_ps": 14, "percent_of_heat": 14.5}, {"branch": 1, "at": "q = (1/5, 1/5, 1/5)", "equivalent_wavevectors": 8, "frequency_cm-1": 27, "speed_km_per_s": 2.7, "lifetime_ps": 20, "percent_of_heat": 8.0}, {"branch": 2, "at": "q = (1/5, 1/5, 1/5)", "equivalent_wavevectors": 8, "frequency_cm-1": 27, "speed_km_per_s": 2.7, "lifetime_ps": 20, "percent_of_heat": 8.0}, {"branch": 3, "at": "q = (2/5, 0, 0)", "equivalent_wavevectors": 6, "frequency_cm-1": 52, "speed_km_per_s": 4.2, "lifetime_ps": 9.8, "percent_of_heat": 6.6}, {"branch": 2, "at": "q = (3/5, 1/5, 1/5)", "equivalent_wavevectors": 24, "frequency_cm-1": 49, "speed_km_per_s": 2.3, "lifetime_ps": 6.1, "percent_of_heat": 3.8}, {"branch": 3, "at": "q = (2/5, 2/5, 0)", "equivalent_wavevectors": 12, "frequency_cm-1": 70, "speed_km_per_s": 3.2, "lifetime_ps": 5.6, "percent_of_heat": 3.6}, {"branch": 2, "at": "q = (2/5, 2/5, 0)", "equivalent_wavevectors": 12, "frequency_cm-1": 43, "speed_km_per_s": 2.5, "lifetime_ps": 9.1, "percent_of_heat": 3.6}, {"branch": 1, "at": "q = (3/5, 1/5, 1/5)", "equivalent_wavevectors": 24, "frequency_cm-1": 49, "speed_km_per_s": 2.2, "lifetime_ps": 5.6, "percent_of_heat": 3.3}], "heat_capacity_weighted_anharmonic_linewidth_percent_of_frequency": 1.8, "cubic_forces_at_classical_thermal_displacements_percent_of_harmonic": 20, "four_phonon_percent_of_heat_carrying_phonons_scattering": 10, "tunnelling_percent_of_conductivity": 13}, "structure": {"origin_choice": 2, "cell": {"a": 11.941}, "sites": [["Hf", "48f", 0.4385, 0.125, 0.125], ["Zn", "16c", 0, 0, 0], ["Zn", "32e", 0.2065, 0.2065, 0.2065], ["N", "16d", 0.5, 0.5, 0.5]], "relaxed_in": "r²SCAN", "starting_structure": "a calculated one from the Materials Project"}, "ground_state": {"method": "r²SCAN", "program": "dft", "energy_above_hull_meV_per_atom": 0, "magnetic_order": "none"}, "notes_on_the_results": {"notes": ["Its phonons live so long that scattering by electrons, which is left out, may well dominate. So the conductivity may be several times too high, and fall too fast with temperature.", "The conductivity would be 17% higher without four-phonon scattering, and unchanged in the relaxation-time approximation.", "Our own correction for the longest sound waves, which phono3py's mesh samples poorly, gives 18% of the conductivity.", "A separate calculation of its harmonic spectrum, by frozen waves, found no imaginary mode at its own wavevectors."]}, "run_times": {"this_property": ["Drawing of randomly displaced supercells: 2 s on 4 vCPUs (AMD EPYC).", "r²SCAN single point, 32 runs: from 64 s (84 atoms, 12 k-points) to 5.1 min (140 atoms, 12 k-points) on 16 vCPUs, summing to 88 min.", "phono3py and FourPhonon, phonon Boltzmann transport with three-phonon scattering and randomly sampled four-phonon processes, after a fit of force constants to given forces (28 atoms, 125 three-phonon q-points): 70 s on 16 vCPUs (Intel Xeon).", "Together these used 24 vCPU-hours."]}}